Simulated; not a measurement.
{"formula": "BaGa2Sn6", "space_group": "P4/mmm", "property": "electric field gradients and quadrupole couplings", "method": {"name": "r²SCAN", "program": "dft", "known_error": "In our tests on 74 crystals, 83 quadrupole couplings of various elements lay typically 10% from the measured ones, and within 25% four times in five, though small ones can be far off."}, "notes": ["The gradients are for atoms at rest. Vzz is the tensor's principal value of largest size. A coupling is the size of eQVzz/h, for the isotope's tabulated quadrupole moment Q (Stone, IAEA, INDC(NDS)-0833, 2021). A site's number counts its element's sites in the structure's order.", "Spin–orbit coupling is left out, which can move the gradients at and beside Sn. In our tests it moved some heavy elements' by next to nothing, and Bi's in Bi₂Se₃ by over half.", "The remaining notes are on the crystal's structure and ground state.", "r²SCAN puts grey tin, the reference for Sn, about 0.1 eV per atom too far below white tin, the metal (against the real difference in Mehl et al., arXiv:2010.07168). So a metal's formation energy can be about 0.1 eV too high for each Sn atom, as our fit to measured intermetallics also finds, with a wide scatter. That changes its energy above the hull only where elemental Sn is a competing phase."], "caution": "Some of these results are doubtful; see the notes after them.", "structure": {"cell": {"a": 4.843, "c": 10.434}, "sites": [["Ba", "1a", 0, 0, 0], ["Ga", "2h", 0.5, 0.5, 0.1222], ["Sn", "1b", 0, 0, 0.5], ["Sn", "1d", 0.5, 0.5, 0.5], ["Sn", "4i", 0, 0.5, 0.2773]], "relaxed_in": "r²SCAN", "starting_structure": "a calculated one from the Alexandria database"}, "values": {"sites": {"Ba": {"Vzz_1e21_V_per_m2": 0.39, "asymmetry": 0.0, "isotope": "137Ba", "quadrupole_coupling_size_MHz": 2.2, "highest_NQR_line_MHz": 1.1}, "Ga": {"Vzz_1e21_V_per_m2": -1.14, "asymmetry": 0.0, "Vzz_axis": "along c (towards a neighbouring Ga)", "isotope": "69Ga", "quadrupole_coupling_size_MHz": 4.73, "highest_NQR_line_MHz": 2.37}, "Sn1": {"Vzz_1e21_V_per_m2": 3.62, "asymmetry": 0.0}, "Sn2": {"Vzz_1e21_V_per_m2": -0.42, "asymmetry": 0.0}, "Sn3": {"Vzz_1e21_V_per_m2": -7.96, "asymmetry": 0.06}}}, "ground_state": {"method": "r²SCAN", "program": "dft", "energy_above_hull_meV_per_atom": 164, "magnetic_order": "none"}, "notes_on_the_results": {"notes": ["By Löwdin's projections, Ga's p orbital along the axis of Vzz holds 0.71 electrons, and the two across it 0.71 each on average. These counts move charge from anions to cations, so they compare only between sites with like neighbours, and to about 0.03 electron. In our tests an imbalance of under 0.2 electron followed the gradient poorly.", "At Ba, Sn1, Sn2 and Sn3, a coarser mesh of k-points may change the gradient by up to a quarter, or by 0.04 × 10²¹ V/m² where it is small."]}, "run_times": {"this_property": ["r²SCAN single point with electric field gradients (9 atoms, 1,620 k-points): 18 s on 16 vCPUs (AMD EPYC).", "r²SCAN single point with electric field gradients (9 atoms, 768 k-points): 25 s on 4 vCPUs (AMD EPYC).", "r²SCAN single point (9 atoms, 384 k-points): 21 s on 4 vCPUs (AMD EPYC).", "Together these used 7.9 vCPU-minutes."]}}